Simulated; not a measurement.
{"formula": "C10H6Cu2N4", "space_group": "C2/c", "property": "orbital make-up of the electronic states", "method": {"name": "r²SCAN+rVV10, with Löwdin's projections of the states", "program": "our DFT code", "known_error": "In our tests on 61 crystals, our DFT code and VASP agreed within 0.05 eV on a centre and 1 point on a share nine times in ten, but another choice of orbitals often changes a share by 10 to 60% of itself, and typically moves a centre by 0.1 eV, or by 0.3 for an early metal's d and 0.7 for a metal's p."}, "notes": ["Our DFT code projects the states on free atoms' orbitals, made orthogonal by Löwdin's method, and our own script averages over energy, so counts and shares are approximate.", "A shell's centre is the mean energy of the middle 80% of its filled states, over all its element's atoms, and its marks are the means around their 10% and 90% points. Its count includes its share of the bonds, so a formally empty shell has one too.", "What a shell has below the lowest energy that is counted, as in the 2s bands of N, O and F, is left out, so its count can be short.", "Energies are from the valence-band top, and states are counted down to −12 eV. A shell may have gaps between its marks, so its centre is a mean and needn't be a level. Weight in a distant band can pull a mark far out, and the centre too.", "The shares of the highest filled and the lowest empty state are means over any states that are degenerate with them. Those within 0.3 eV can differ, since a flatter band nearby can outweigh that state.", "The rest of the states lies in shells that aren't named, such as most elements' outer s, or in no orbital, as between the atoms. Most metals' empty p shells aren't projected on, so their neighbours' counts and shares take in part of that weight.", "The remaining notes are on the crystal's structure and ground state.", "The gap in r²SCAN+rVV10 is typically 20 to 30% too narrow, by our tests."], "structure": {"cell": {"a": 11.923, "b": 10.352, "c": 8.865, "beta": 115.93}, "sites": [["Cu", "8f", 0.1132, 0.0951, 0.4267], ["C", "8f", 0.0476, 0.5, 0.3333], ["C", "8f", 0.0478, 0.2683, 0.8327], ["C", "8f", 0.0879, 0.3779, 0.4086], ["C", "8f", 0.0956, 0.3824, 0.9158], ["C", "8f", 0.1414, 0.0267, 0.6308], ["N", "8f", 0.0445, 0.2677, 0.3315], ["N", "8f", 0.1453, 0.0231, 0.2515], ["H", "8f", 0.0833, 0.1767, 0.8946], ["H", "8f", 0.157, 0.3705, 0.5384], ["H", "8f", 0.1693, 0.3834, 0.043]], "relaxed_in": "r²SCAN+rVV10", "starting_structure": "a measured one from the Crystallography Open Database"}, "values": {"filled_shells": {"Cu 3d": {"electrons_per_atom": 9.6, "centre_eV": -1.17, "lower_mark_eV": -3.7, "upper_mark_eV": -0.3}, "C 2p": {"electrons_per_atom": 2.6, "centre_eV": -5.44, "lower_mark_eV": -9.4, "upper_mark_eV": -2.3}, "N 2p": {"electrons_per_atom": 3.5, "centre_eV": -5.0, "lower_mark_eV": -8.3, "upper_mark_eV": -1.9}, "H 1s": {"electrons_per_atom": 0.7, "centre_eV": -6.78, "lower_mark_eV": -9.9, "upper_mark_eV": -4.0}}, "shares_within_0.3_eV_of_the_valence_band_top_percent": {"Cu 3d": 68, "N 2p": 15, "C 2p": 6, "the rest": 10}, "shares_within_0.3_eV_of_the_conduction_band_bottom_percent": {"C 2p": 77, "N 2p": 17, "Cu 3d": 3, "the rest": 4}, "shares_of_the_highest_filled_state_percent": {"Cu 3d": 65, "N 2p": 15, "C 2p": 8, "the rest": 12}, "shares_of_the_lowest_empty_state_percent": {"C 2p": 84, "N 2p": 11, "Cu 3d": 2, "the rest": 3}}, "ground_state": {"method": "r²SCAN+rVV10", "program": "our DFT code", "energy_above_hull_meV_per_atom": 284, "magnetic_order": "none"}, "notes_on_the_results": {"notes": ["The remaining notes are on the crystal's structure and ground state.", "Its volume ends 6% smaller than in the measured structure from which it began. The calculation leaves out thermal and zero-point expansion."]}, "run_times": {"this_property": ["Our DFT code, r²SCAN+rVV10 single point with density of states (44 atoms, 4×4×4 k-mesh, 448-point k-mesh for the density of states): 89 s on 16 vCPUs (AMD EPYC)."]}}